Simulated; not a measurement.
{"formula": "Y4ZnS3", "space_group": "I4/mmm", "property": "electric field gradients and quadrupole couplings", "method": {"name": "r²SCAN", "program": "dft", "known_error": "In our tests on 74 crystals, 83 quadrupole couplings of various elements lay typically 10% from the measured ones, and within 25% four times in five, though small ones can be far off."}, "notes": ["The gradients are for atoms at rest. Vzz is the tensor's principal value of largest size. A coupling is the size of eQVzz/h, for the isotope's tabulated quadrupole moment Q (Stone, IAEA, INDC(NDS)-0833, 2021). A site's number counts its element's sites in the structure's order."], "structure": {"cell": {"a": 5.617, "c": 11.207}, "sites": [["Y", "4c", 0, 0.5, 0], ["Y", "4e", 0, 0, 0.2531], ["Zn", "2a", 0, 0, 0], ["S", "2b", 0, 0, 0.5], ["S", "4d", 0, 0.5, 0.25]], "relaxed_in": "r²SCAN", "starting_structure": "a calculated one from the Alexandria database"}, "values": {"sites": {"Y1": {"Vzz_1e21_V_per_m2": -5.05, "asymmetry": 0.03}, "Y2": {"Vzz_1e21_V_per_m2": -4.59, "asymmetry": 0.0}, "Zn": {"Vzz_1e21_V_per_m2": 1.65, "asymmetry": 0.0, "Vzz_axis": "along c (towards a neighbouring Y)", "isotope": "67Zn", "quadrupole_coupling_size_MHz": 4.86, "highest_NQR_line_MHz": 1.46}, "S1": {"Vzz_1e21_V_per_m2": 1.92, "asymmetry": 0.0, "isotope": "33S", "quadrupole_coupling_size_MHz": 3.22, "highest_NQR_line_MHz": 1.61}, "S2": {"Vzz_1e21_V_per_m2": -1.58, "asymmetry": 0.0, "isotope": "33S", "quadrupole_coupling_size_MHz": 2.65, "highest_NQR_line_MHz": 1.33}}}, "ground_state": {"method": "r²SCAN", "program": "dft", "energy_above_hull_meV_per_atom": 11, "magnetic_order": "none"}, "notes_on_the_results": {"notes": ["At Y1, Y2, S1 and S2, a coarser mesh of k-points may change the gradient by up to a quarter, or by 0.04 × 10²¹ V/m² where it is small."]}, "run_times": {"this_property": ["r²SCAN single point with electric field gradients (8 atoms, 2,304 k-points): 12 s on 16 vCPUs (AMD EPYC).", "r²SCAN single point with electric field gradients (8 atoms, 1,024 k-points): 16 s on 4 vCPUs (AMD EPYC).", "Together these used 4.3 vCPU-minutes."]}}